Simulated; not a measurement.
{"material": "amorphous Ti₀.₅Zr₀.₅O₁.₄₅N₀.₃₆ on GaN", "family": "amorphous insulators on GaN and silicon carbide", "design": {"channel": "GaN", "host": "Zr", "guest": "Ti", "share": 0.5, "nitrogen": 0.2}, "what": "one periodic stack of amorphous Ti₀.₅Zr₀.₅O₁.₄₅N₀.₃₆ and GaN(0001), with two interfaces", "formula": "Ga120Ti20Zr20H18N136O65", "method": "Quenched from the melt with the learned potential PET-MAD, and partly relaxed in r²SCAN with the channel's inner planes held. The barriers use this stack's line-up, HSE06 edges for the channel, and dielectric-dependent PBE0 edges for the vibrating glass. The channel is two mirrored halves, whose backs are capped with hydrogen and face each other across a gap.", "check_against_measurements": {"summary": "Barriers for holes were compared with 18 photoemission values from three groups, mostly of simple oxides on GaN. A change of insulator within one group's values was 0.63 eV off, against 1.03 eV for predicting no change, but among the metal oxides alone it was hardly better than predicting no change. Barriers for electrons failed the same check (1.6 eV off, no better than no change), and oxynitrides, the interface's own dipole and the other properties are unchecked.", "properties": {"barrier for holes": {"bar": "missed, with an error in a change of 0.63 eV, where 0.5 was allowed and predicting no change gives 1.03", "least_change_taken_as_resolved": "0.65 eV"}}, "failed": {"barrier for electrons": "an error in a change of 1.63 eV, against a bar of 0.50 and 1.60 for predicting no change"}}, "known_limit": "Against 12 measured cases on GaN and SiC, ten of this method's conduction edges were within about 0.8 eV, as often high as low. MgO's was about 3 eV too low, and that of an oxide of Al and Ti 1.5 eV too high. So a change in the barrier for electrons between insulators was no better than predicting none.", "caveats": ["By our own rule, a cell is partly crystallised if its cations' strongest Bragg peak is over half a perfect crystal's. Glassy ones have 0.15 to 0.4 of it, and some lie between.", "The hybrid's gaps of these glasses can miss those of real films by about 2 eV either way. Silica's is 9.9 eV against a measured 8.9 (Afanas'ev and Stesmans, 2000), and MgO's barriers on GaN are 2.3 eV for holes and 0.1 for electrons, against a measured 1.2 and 2.8 (Supardan and colleagues, 2019)."], "against_photoemission": "This very pair wasn't compared. In the check's TiO₂ on GaN, the insulator's conduction edge over the channel's valence edge is 0.53 eV above one group's measured value, and the barrier for holes is 0.34 eV above one group's measured value. In the check's ZrO₂ on GaN, the insulator's conduction edge over the channel's valence edge is 0.32 eV below one group's measured value, and the barrier for holes is 0.75 eV above one group's measured value. Nitrogen moves the valence edge, and this design may miss by another amount.", "quench_ps": 13.8, "partly_crystallised": false, "strongest_bragg_peak_of_the_cations": 0.179, "barriers_ev": {"electrons": 0.883, "holes": -0.222}, "r2scan_gap_at_one_k_point_ev": 1.737, "largest_force_left_ev_angstrom": 0.079, "structure_from_learned_potential": {"lattice_angstrom": [[9.567, 5.524, 0.0], [-9.567, 5.524, 0.0], [0.0, 0.0, 46.011]], "sites_fractional": [["Ga", 0.0019, 0.5035, 0.602], ["Ga", 0.167, 0.84, 0.6138], ["Ga", 0.0029, 0.0108, 0.6128], ["Ga", 0.1725, 0.3385, 0.6089], ["Ga", 0.3372, 0.6732, 0.6104], ["Ga", 0.3329, 0.1663, 0.6119], ["Ga", 0.5024, 0.5076, 0.6084], ["Ga", 0.667, 0.8367, 0.6101], ["Ga", 0.5036, 0.0048, 0.6094], ["Ga", 0.6678, 0.3365, 0.609], ["Ga", 0.8357, 0.6768, 0.6096], ["Ga", 0.8352, 0.1703, 0.6079], ["N", 0.1689, 0.673, 0.5971], ["N", 0.3344, 0.0004, 0.5967], ["N", 0.1701, 0.1712, 0.5962], ["N", 0.3354, 0.507, 0.5955], ["N", 0.5015, 0.8374, 0.5957], ["N", 0.5004, 0.3372, 0.5965], ["N", 0.6681, 0.6718, 0.595], ["N", 0.8338, 0.0025, 0.5964], ["N", 0.6692, 0.1715, 0.5951], ["N", 0.8349, 0.5061, 0.5962], ["N", 0.0043, 0.8439, 0.5971], ["N", 0.0036, 0.3369, 0.5948], ["Ga", 0.1696, 0.6705, 0.5532], ["Ga", 0.3332, 0.0001, 0.5542], ["Ga", 0.1671, 0.1662, 0.5538], ["Ga", 0.3338, 0.5011, 0.5531], ["Ga", 0.5008, 0.8341, 0.5534], ["Ga", 0.4989, 0.333, 0.5537], ["Ga", 0.6667, 0.6675, 0.553], ["Ga", 0.8338, 0.9992, 0.5537], ["Ga", 0.6664, 0.1667, 0.5529], ["Ga", 0.8315, 0.5008, 0.5525], ["Ga", 0.0016, 0.8359, 0.5544], ["Ga", 0.0007, 0.3322, 0.552], ["N", 0.0, 0.5, 0.5394], ["N", 0.1667, 0.8333, 0.5394], ["N", 0.0, 0.0, 0.5394], ["N", 0.1667, 0.3333, 0.5394], ["N", 0.3333, 0.6667, 0.5394], ["N", 0.3333, 0.1667, 0.5394], ["N", 0.5, 0.5, 0.5394], ["N", 0.6667, 0.8333, 0.5394], ["N", 0.5, 0.0, 0.5394], ["N", 0.6667, 0.3333, 0.5394], ["N", 0.8333, 0.6667, 0.5394], ["N", 0.8333, 0.1667, 0.5394], ["Ga", 0.0, 0.5, 0.4969], ["Ga", 0.1667, 0.8333, 0.4969], ["Ga", 0.0, 0.0, 0.4969], ["Ga", 0.1667, 0.3333, 0.4969], ["Ga", 0.3333, 0.6667, 0.4969], ["Ga", 0.3333, 0.1667, 0.4969], ["Ga", 0.5, 0.5, 0.4969], ["Ga", 0.6667, 0.8333, 0.4969], ["Ga", 0.5, 0.0, 0.4969], ["Ga", 0.6667, 0.3333, 0.4969], ["Ga", 0.8333, 0.6667, 0.4969], ["Ga", 0.8333, 0.1667, 0.4969], ["N", 0.1667, 0.6667, 0.483], ["N", 0.3333, 1.0, 0.483], ["N", 0.1667, 0.1667, 0.483], ["N", 0.3333, 0.5, 0.483], ["N", 0.5, 0.8333, 0.483], ["N", 0.5, 0.3333, 0.483], ["N", 0.6667, 0.6667, 0.483], ["N", 0.8333, 1.0, 0.483], ["N", 0.6667, 0.1667, 0.483], ["N", 0.8333, 0.5, 0.483], ["N", 0.0, 0.8333, 0.483], ["N", 1.0, 0.3333, 0.483], ["Ga", 0.1667, 0.6667, 0.4405], ["Ga", 0.3333, 1.0, 0.4405], ["Ga", 0.1667, 0.1667, 0.4405], ["Ga", 0.3333, 0.5, 0.4405], ["Ga", 0.5, 0.8333, 0.4405], ["Ga", 0.5, 0.3333, 0.4405], ["Ga", 0.6667, 0.6667, 0.4405], ["Ga", 0.8333, 1.0, 0.4405], ["Ga", 0.6667, 0.1667, 0.4405], ["Ga", 0.8333, 0.5, 0.4405], ["Ga", 0.0, 0.8333, 0.4405], ["Ga", 1.0, 0.3333, 0.4405], ["N", 0.0, 0.5, 0.4265], ["N", 0.1667, 0.8333, 0.4265], ["N", 0.0, 0.0, 0.4265], ["N", 0.1667, 0.3333, 0.4265], ["N", 0.3333, 0.6667, 0.4265], ["N", 0.3333, 0.1667, 0.4265], ["N", 0.5, 0.5, 0.4265], ["N", 0.6667, 0.8333, 0.4265], ["N", 0.5, 0.0, 0.4265], ["N", 0.6667, 0.3333, 0.4265], ["N", 0.8333, 0.6667, 0.4265], ["N", 0.8333, 0.1667, 0.4265], ["Ga", 0.0, 0.5, 0.384], ["Ga", 0.1667, 0.8333, 0.384], ["Ga", 0.0, 0.0, 0.384], ["Ga", 0.1667, 0.3333, 0.384], ["Ga", 0.3333, 0.6667, 0.384], ["Ga", 0.3333, 0.1667, 0.384], ["Ga", 0.5, 0.5, 0.384], ["Ga", 0.6667, 0.8333, 0.384], ["Ga", 0.5, 0.0, 0.384], ["Ga", 0.6667, 0.3333, 0.384], ["Ga", 0.8333, 0.6667, 0.384], ["Ga", 0.8333, 0.1667, 0.384], ["N", 0.1667, 0.6667, 0.3701], ["N", 0.3333, 1.0, 0.3701], ["N", 0.1667, 0.1667, 0.3701], ["N", 0.3333, 0.5, 0.3701], ["N", 0.5, 0.8333, 0.3701], ["N", 0.5, 0.3333, 0.3701], ["N", 0.6667, 0.6667, 0.3701], ["N", 0.8333, 1.0, 0.3701], ["N", 0.6667, 0.1667, 0.3701], ["N", 0.8333, 0.5, 0.3701], ["N", 0.0, 0.8333, 0.3701], ["N", 1.0, 0.3333, 0.3701], ["H", 0.3333, 1.0, 0.3479], ["H", 0.1667, 0.1667, 0.3479], ["H", 0.3333, 0.5, 0.3479], ["H", 0.5, 0.8333, 0.3479], ["H", 0.6667, 0.6667, 0.3479], ["H", 0.6667, 0.1667, 0.3479], ["H", 0.8333, 0.5, 0.3479], ["H", 0.0, 0.8333, 0.3479], ["H", 1.0, 0.3333, 0.3479], ["Ga", 0.9973, 0.4999, 0.9966], ["Ga", 0.1621, 0.8298, 0.0039], ["Ga", 0.9972, 0.9962, 0.0048], ["Ga", 0.1607, 0.3269, 0.9962], ["Ga", 0.3267, 0.6637, 0.9999], ["Ga", 0.3303, 0.1603, 0.9976], ["Ga", 0.4925, 0.4953, 0.0009], ["Ga", 0.665, 0.8321, 0.0077], ["Ga", 0.4975, 0.9988, 0.9989], ["Ga", 0.6699, 0.3331, 0.995], ["Ga", 0.8274, 0.6628, 0.0017], ["Ga", 0.8293, 0.1631, 0.9988], ["N", 0.1604, 0.6611, 0.0147], ["N", 0.3314, 0.9969, 0.0143], ["N", 0.1676, 0.1662, 0.0134], ["N", 0.324, 0.4948, 0.0128], ["N", 0.4964, 0.8307, 0.0134], ["N", 0.5, 0.3294, 0.0114], ["N", 0.6616, 0.6631, 0.0151], ["N", 0.8299, 0.9992, 0.016], ["N", 0.6645, 0.166, 0.0123], ["N", 0.8316, 0.4979, 0.0127], ["N", 0.9933, 0.8272, 0.0162], ["N", 0.997, 0.3328, 0.0115], ["Ga", 0.1648, 0.6646, 0.0567], ["Ga", 0.3337, 0.0007, 0.0565], ["Ga", 0.1689, 0.1687, 0.0561], ["Ga", 0.3311, 0.4987, 0.0558], ["Ga", 0.4975, 0.8333, 0.057], ["Ga", 0.5008, 0.3318, 0.055], ["Ga", 0.6663, 0.6648, 0.0578], ["Ga", 0.8339, 0.0018, 0.0581], ["Ga", 0.6668, 0.1675, 0.0553], ["Ga", 0.8335, 0.4985, 0.0556], ["Ga", 0.9991, 0.832, 0.0579], ["Ga", 0.0005, 0.3342, 0.0549], ["N", 0.0, 0.5, 0.0704], ["N", 0.1667, 0.8333, 0.0704], ["N", 0.0, 0.0, 0.0704], ["N", 0.1667, 0.3333, 0.0704], ["N", 0.3333, 0.6667, 0.0704], ["N", 0.3333, 0.1667, 0.0704], ["N", 0.5, 0.5, 0.0704], ["N", 0.6667, 0.8333, 0.0704], ["N", 0.5, 0.0, 0.0704], ["N", 0.6667, 0.3333, 0.0704], ["N", 0.8333, 0.6667, 0.0704], ["N", 0.8333, 0.1667, 0.0704], ["Ga", 0.0, 0.5, 0.1129], ["Ga", 0.1667, 0.8333, 0.1129], ["Ga", 0.0, 0.0, 0.1129], ["Ga", 0.1667, 0.3333, 0.1129], ["Ga", 0.3333, 0.6667, 0.1129], ["Ga", 0.3333, 0.1667, 0.1129], ["Ga", 0.5, 0.5, 0.1129], ["Ga", 0.6667, 0.8333, 0.1129], ["Ga", 0.5, 0.0, 0.1129], ["Ga", 0.6667, 0.3333, 0.1129], ["Ga", 0.8333, 0.6667, 0.1129], ["Ga", 0.8333, 0.1667, 0.1129], ["N", 0.1667, 0.6667, 0.1268], ["N", 0.3333, 1.0, 0.1268], ["N", 0.1667, 0.1667, 0.1268], ["N", 0.3333, 0.5, 0.1268], ["N", 0.5, 0.8333, 0.1268], ["N", 0.5, 0.3333, 0.1268], ["N", 0.6667, 0.6667, 0.1268], ["N", 0.8333, 1.0, 0.1268], ["N", 0.6667, 0.1667, 0.1268], ["N", 0.8333, 0.5, 0.1268], ["N", 0.0, 0.8333, 0.1268], ["N", 1.0, 0.3333, 0.1268], ["Ga", 0.1667, 0.6667, 0.1693], ["Ga", 0.3333, 1.0, 0.1693], ["Ga", 0.1667, 0.1667, 0.1693], ["Ga", 0.3333, 0.5, 0.1693], ["Ga", 0.5, 0.8333, 0.1693], ["Ga", 0.5, 0.3333, 0.1693], ["Ga", 0.6667, 0.6667, 0.1693], ["Ga", 0.8333, 1.0, 0.1693], ["Ga", 0.6667, 0.1667, 0.1693], ["Ga", 0.8333, 0.5, 0.1693], ["Ga", 0.0, 0.8333, 0.1693], ["Ga", 1.0, 0.3333, 0.1693], ["N", 0.0, 0.5, 0.1833], ["N", 0.1667, 0.8333, 0.1833], ["N", 0.0, 0.0, 0.1833], ["N", 0.1667, 0.3333, 0.1833], ["N", 0.3333, 0.6667, 0.1833], ["N", 0.3333, 0.1667, 0.1833], ["N", 0.5, 0.5, 0.1833], ["N", 0.6667, 0.8333, 0.1833], ["N", 0.5, 0.0, 0.1833], ["N", 0.6667, 0.3333, 0.1833], ["N", 0.8333, 0.6667, 0.1833], ["N", 0.8333, 0.1667, 0.1833], ["Ga", 0.0, 0.5, 0.2258], ["Ga", 0.1667, 0.8333, 0.2258], ["Ga", 0.0, 0.0, 0.2258], ["Ga", 0.1667, 0.3333, 0.2258], ["Ga", 0.3333, 0.6667, 0.2258], ["Ga", 0.3333, 0.1667, 0.2258], ["Ga", 0.5, 0.5, 0.2258], ["Ga", 0.6667, 0.8333, 0.2258], ["Ga", 0.5, 0.0, 0.2258], ["Ga", 0.6667, 0.3333, 0.2258], ["Ga", 0.8333, 0.6667, 0.2258], ["Ga", 0.8333, 0.1667, 0.2258], ["N", 0.1667, 0.6667, 0.2397], ["N", 0.3333, 1.0, 0.2397], ["N", 0.1667, 0.1667, 0.2397], ["N", 0.3333, 0.5, 0.2397], ["N", 0.5, 0.8333, 0.2397], ["N", 0.5, 0.3333, 0.2397], ["N", 0.6667, 0.6667, 0.2397], ["N", 0.8333, 1.0, 0.2397], ["N", 0.6667, 0.1667, 0.2397], ["N", 0.8333, 0.5, 0.2397], ["N", 0.0, 0.8333, 0.2397], ["N", 1.0, 0.3333, 0.2397], ["H", 0.3333, 1.0, 0.2619], ["H", 0.1667, 0.1667, 0.2619], ["H", 0.3333, 0.5, 0.2619], ["H", 0.5, 0.8333, 0.2619], ["H", 0.6667, 0.6667, 0.2619], ["H", 0.6667, 0.1667, 0.2619], ["H", 0.8333, 0.5, 0.2619], ["H", 0.0, 0.8333, 0.2619], ["H", 1.0, 0.3333, 0.2619], ["Ti", 0.3021, 0.7818, 0.8789], ["Zr", 0.9004, 0.232, 0.8603], ["N", 0.6641, 0.1458, 0.7451], ["N", 0.824, 0.6946, 0.6498], ["Ti", 0.9806, 0.818, 0.9447], ["Zr", 0.0094, 0.2177, 0.6748], ["O", 0.1362, 0.287, 0.9564], ["N", 0.7069, 0.5896, 0.8493], ["O", 0.008, 0.5268, 0.955], ["Zr", 0.4938, 0.3423, 0.6716], ["N", 0.2465, 0.8723, 0.9124], ["Zr", 0.9817, 0.1199, 0.9384], ["O", 0.3371, 0.045, 0.7365], ["N", 0.1759, 0.3318, 0.8064], ["N", 0.3395, 0.1595, 0.6526], ["O", 0.5017, 0.5177, 0.6495], ["O", 0.3818, 0.8838, 0.6968], ["O", 0.2982, 0.6902, 0.9615], ["Zr", 0.6793, 0.9395, 0.8976], ["O", 0.8734, 0.1174, 0.9011], ["Ti", 0.537, 0.3906, 0.7795], ["O", 0.5703, 0.2981, 0.8566], ["O", 0.4778, 0.8757, 0.8943], ["O", 0.6739, 0.4904, 0.9071], ["O", 0.665, 0.9942, 0.6973], ["N", 0.1589, 0.6661, 0.7349], ["O", 0.9861, 0.6696, 0.8159], ["O", 0.3537, 0.6865, 0.6509], ["O", 0.4912, 0.84, 0.7599], ["Ti", 0.3868, 0.0361, 0.9353], ["O", 0.0965, 0.9275, 0.7056], ["O", 0.6928, 0.8217, 0.9288], ["O", 0.9288, 0.5534, 0.6983], ["N", 0.9507, 0.4338, 0.7608], ["Ti", 0.0216, 0.4867, 0.7211], ["O", 0.0474, 0.0144, 0.7654], ["N", 0.2598, 0.8641, 0.7867], ["O", 0.7069, 0.8421, 0.8658], ["O", 0.1263, 0.8157, 0.9639], ["Zr", 0.3219, 0.5073, 0.6794], ["O", 0.6842, 0.1098, 0.867], ["O", 0.4929, 0.6905, 0.6958], ["Ti", 0.778, 0.0808, 0.7286], ["O", 0.976, 0.8578, 0.8524], ["O", 0.7177, 0.3568, 0.9561], ["Zr", 0.2859, 0.4885, 0.8853], ["O", 0.109, 0.3071, 0.8751], ["O", 0.7839, 0.8497, 0.8036], ["O", 0.9657, 0.0928, 0.7128], ["O", 0.8607, 0.2512, 0.7025], ["Zr", 0.1793, 0.2117, 0.8404], ["Ti", 0.4502, 0.9078, 0.8069], ["Ti", 0.5216, 0.1158, 0.8666], ["O", 0.6527, 0.5236, 0.6938], ["O", 0.4963, 0.5289, 0.9624], ["Ti", 0.4995, 0.8334, 0.6745], ["O", 0.2128, 0.613, 0.9055], ["O", 0.134, 0.4275, 0.7006], ["O", 0.7072, 0.4181, 0.8038], ["O", 0.6648, 0.3246, 0.6493], ["Zr", 0.611, 0.7609, 0.7755], ["N", 0.4924, 0.1922, 0.7818], ["O", 0.8363, 0.1249, 0.9606], ["Ti", 0.9244, 0.0466, 0.7931], ["O", 0.7837, 0.93, 0.7499], ["N", 0.3807, 0.9372, 0.8435], ["Zr", 0.172, 0.8825, 0.827], ["O", 0.8687, 0.411, 0.881], ["O", 0.0045, 0.0691, 0.6507], ["O", 0.6226, 0.0608, 0.8063], ["O", 0.539, 0.0091, 0.6496], ["O", 0.1306, 0.7597, 0.8641], ["N", 0.6381, 0.3976, 0.7463], ["Zr", 0.3404, 0.5339, 0.8173], ["Ti", 0.7389, 0.587, 0.731], ["O", 0.0164, 0.9508, 0.9146], ["Zr", 0.835, 0.4694, 0.9227], ["Ti", 0.7983, 0.7877, 0.8421], ["Zr", 0.626, 0.6183, 0.9321], ["O", 0.3095, 0.6271, 0.8556], ["O", 0.3551, 0.3636, 0.6957], ["Ti", 0.538, 0.2006, 0.7378], ["O", 0.8523, 0.2067, 0.6477], ["N", 0.8954, 0.3466, 0.8227], ["Ti", 0.9602, 0.9422, 0.7302], ["O", 0.9689, 0.6868, 0.9163], ["O", 0.825, 0.7781, 0.7038], ["Zr", 0.6874, 0.1795, 0.6739], ["O", 0.811, 0.673, 0.9604], ["O", 0.6248, 0.6385, 0.7458], ["N", 0.3701, 0.4102, 0.8514], ["O", 0.9084, 0.6921, 0.7515], ["Zr", 0.2862, 0.0004, 0.6814], ["O", 0.4809, 0.7593, 0.8112], ["O", 0.8907, 0.1767, 0.7762], ["Zr", 0.3342, 0.8488, 0.7416], ["Ti", 0.11, 0.8956, 0.8882], ["Zr", 0.8389, 0.4976, 0.8388], ["Ti", 0.6865, 0.6895, 0.6725], ["Zr", 0.9791, 0.7401, 0.6807], ["O", 0.4772, 0.541, 0.8999], ["Ti", 0.0396, 0.3788, 0.794], ["O", 0.6479, 0.8204, 0.6507], ["O", 0.4875, 0.9953, 0.9592], ["O", 0.525, 0.1951, 0.6961], ["Zr", 0.0462, 0.6477, 0.7738], ["O", 0.3273, 0.1292, 0.958], ["O", 0.1737, 0.3662, 0.6487], ["Ti", 0.2996, 0.1139, 0.7743], ["O", 0.2112, 0.0779, 0.8121], ["O", 0.5072, 0.5498, 0.7942], ["N", 0.1555, 0.8375, 0.6549], ["O", 0.1737, 0.5653, 0.7981], ["Ti", 0.1708, 0.688, 0.9384], ["O", 0.4936, 0.1387, 0.9039], ["O", 0.2173, 0.0517, 0.8681], ["N", 0.9538, 0.1094, 0.8318], ["Ti", 0.5563, 0.4546, 0.8694], ["O", 0.9723, 0.9656, 0.9656], ["O", 0.3453, 0.2896, 0.7662], ["Zr", 0.729, 0.2513, 0.7869]]}, "structure_after_r2scan": {"lattice_angstrom": [[9.567, 5.524, 0.0], [-9.567, 5.524, 0.0], [0.0, 0.0, 46.011]], "sites_fractional": [["Ga", 0.0028, 0.5018, 0.6027], ["Ga", 0.1682, 0.8377, 0.6138], ["Ga", 0.0036, 0.0093, 0.6129], ["Ga", 0.1734, 0.3367, 0.609], ["Ga", 0.3383, 0.6709, 0.611], ["Ga", 0.3341, 0.1638, 0.6125], ["Ga", 0.5034, 0.5046, 0.6089], ["Ga", 0.6679, 0.8338, 0.6107], ["Ga", 0.5043, 0.0016, 0.6097], ["Ga", 0.6687, 0.3341, 0.6096], ["Ga", 0.8363, 0.6749, 0.6105], ["Ga", 0.8362, 0.1688, 0.6081], ["N", 0.1703, 0.6709, 0.597], ["N", 0.3356, 0.9985, 0.5967], ["N", 0.1713, 0.1697, 0.5963], ["N", 0.3369, 0.5052, 0.5957], ["N", 0.5026, 0.8347, 0.5958], ["N", 0.5017, 0.3349, 0.5965], ["N", 0.6691, 0.6697, 0.5952], ["N", 0.834, 0.0007, 0.5965], ["N", 0.6697, 0.1694, 0.5952], ["N", 0.8356, 0.5042, 0.5963], ["N", 0.0049, 0.8419, 0.5973], ["N", 0.0046, 0.3355, 0.5948], ["Ga", 0.1698, 0.6702, 0.5535], ["Ga", 0.3334, 1.0, 0.5544], ["Ga", 0.1674, 0.1661, 0.5541], ["Ga", 0.334, 0.5011, 0.5535], ["Ga", 0.5009, 0.8338, 0.5537], ["Ga", 0.499, 0.3328, 0.554], ["Ga", 0.6669, 0.6674, 0.5534], ["Ga", 0.8336, 0.9989, 0.5539], ["Ga", 0.6663, 0.1665, 0.5532], ["Ga", 0.8316, 0.5007, 0.553], ["Ga", 0.0015, 0.8357, 0.5547], ["Ga", 0.0008, 0.3321, 0.5523], ["N", 0.0, 0.5, 0.5394], ["N", 0.1667, 0.8333, 0.5394], ["N", 0.0, 0.0, 0.5394], ["N", 0.1667, 0.3333, 0.5394], ["N", 0.3333, 0.6667, 0.5394], ["N", 0.3333, 0.1667, 0.5394], ["N", 0.5, 0.5, 0.5394], ["N", 0.6667, 0.8333, 0.5394], ["N", 0.5, 0.0, 0.5394], ["N", 0.6667, 0.3333, 0.5394], ["N", 0.8333, 0.6667, 0.5394], ["N", 0.8333, 0.1667, 0.5394], ["Ga", 0.0, 0.5, 0.4969], ["Ga", 0.1667, 0.8333, 0.4969], ["Ga", 0.0, 0.0, 0.4969], ["Ga", 0.1667, 0.3333, 0.4969], ["Ga", 0.3333, 0.6667, 0.4969], ["Ga", 0.3333, 0.1667, 0.4969], ["Ga", 0.5, 0.5, 0.4969], ["Ga", 0.6667, 0.8333, 0.4969], ["Ga", 0.5, 0.0, 0.4969], ["Ga", 0.6667, 0.3333, 0.4969], ["Ga", 0.8333, 0.6667, 0.4969], ["Ga", 0.8333, 0.1667, 0.4969], ["N", 0.1667, 0.6667, 0.483], ["N", 0.3333, 1.0, 0.483], ["N", 0.1667, 0.1667, 0.483], ["N", 0.3333, 0.5, 0.483], ["N", 0.5, 0.8333, 0.483], ["N", 0.5, 0.3333, 0.483], ["N", 0.6667, 0.6667, 0.483], ["N", 0.8333, 1.0, 0.483], ["N", 0.6667, 0.1667, 0.483], ["N", 0.8333, 0.5, 0.483], ["N", 0.0, 0.8333, 0.483], ["N", 1.0, 0.3333, 0.483], ["Ga", 0.1667, 0.6667, 0.4405], ["Ga", 0.3333, 1.0, 0.4405], ["Ga", 0.1667, 0.1667, 0.4405], ["Ga", 0.3333, 0.5, 0.4405], ["Ga", 0.5, 0.8333, 0.4405], ["Ga", 0.5, 0.3333, 0.4405], ["Ga", 0.6667, 0.6667, 0.4405], ["Ga", 0.8333, 1.0, 0.4405], ["Ga", 0.6667, 0.1667, 0.4405], ["Ga", 0.8333, 0.5, 0.4405], ["Ga", 0.0, 0.8333, 0.4405], ["Ga", 1.0, 0.3333, 0.4405], ["N", 0.0, 0.5, 0.4265], ["N", 0.1667, 0.8333, 0.4265], ["N", 0.0, 0.0, 0.4265], ["N", 0.1667, 0.3333, 0.4265], ["N", 0.3333, 0.6667, 0.4265], ["N", 0.3333, 0.1667, 0.4265], ["N", 0.5, 0.5, 0.4265], ["N", 0.6667, 0.8333, 0.4265], ["N", 0.5, 0.0, 0.4265], ["N", 0.6667, 0.3333, 0.4265], ["N", 0.8333, 0.6667, 0.4265], ["N", 0.8333, 0.1667, 0.4265], ["Ga", 0.0, 0.5, 0.384], ["Ga", 0.1667, 0.8333, 0.384], ["Ga", 0.0, 0.0, 0.384], ["Ga", 0.1667, 0.3333, 0.384], ["Ga", 0.3333, 0.6667, 0.384], ["Ga", 0.3333, 0.1667, 0.384], ["Ga", 0.5, 0.5, 0.384], ["Ga", 0.6667, 0.8333, 0.384], ["Ga", 0.5, 0.0, 0.384], ["Ga", 0.6667, 0.3333, 0.384], ["Ga", 0.8333, 0.6667, 0.384], ["Ga", 0.8333, 0.1667, 0.384], ["N", 0.1667, 0.6667, 0.3701], ["N", 0.3333, 1.0, 0.3701], ["N", 0.1667, 0.1667, 0.3701], ["N", 0.3333, 0.5, 0.3701], ["N", 0.5, 0.8333, 0.3701], ["N", 0.5, 0.3333, 0.3701], ["N", 0.6667, 0.6667, 0.3701], ["N", 0.8333, 1.0, 0.3701], ["N", 0.6667, 0.1667, 0.3701], ["N", 0.8333, 0.5, 0.3701], ["N", 0.0, 0.8333, 0.3701], ["N", 1.0, 0.3333, 0.3701], ["H", 0.3333, 1.0, 0.3479], ["H", 0.1667, 0.1667, 0.3479], ["H", 0.3333, 0.5, 0.3479], ["H", 0.5, 0.8333, 0.3479], ["H", 0.6667, 0.6667, 0.3479], ["H", 0.6667, 0.1667, 0.3479], ["H", 0.8333, 0.5, 0.3479], ["H", 0.0, 0.8333, 0.3479], ["H", 1.0, 0.3333, 0.3479], ["Ga", 0.9983, 0.5003, 0.9965], ["Ga", 0.1625, 0.8297, 0.0035], ["Ga", 0.9983, 0.9963, 0.0045], ["Ga", 0.1618, 0.3269, 0.9962], ["Ga", 0.3273, 0.6641, 0.9995], ["Ga", 0.3317, 0.1605, 0.9971], ["Ga", 0.4933, 0.4958, 0.0008], ["Ga", 0.666, 0.8325, 0.0066], ["Ga", 0.4984, 0.999, 0.9986], ["Ga", 0.6712, 0.3336, 0.9951], ["Ga", 0.8283, 0.6632, 0.0014], ["Ga", 0.8306, 0.1635, 0.9984], ["N", 0.1613, 0.6615, 0.0147], ["N", 0.3321, 0.997, 0.0141], ["N", 0.169, 0.1661, 0.0134], ["N", 0.3249, 0.4955, 0.0129], ["N", 0.4973, 0.831, 0.0134], ["N", 0.5008, 0.3298, 0.0115], ["N", 0.6626, 0.6637, 0.015], ["N", 0.831, 0.9993, 0.0158], ["N", 0.6656, 0.1661, 0.0124], ["N", 0.8329, 0.4986, 0.0128], ["N", 0.9942, 0.8274, 0.0163], ["N", 0.9981, 0.3332, 0.0117], ["Ga", 0.1649, 0.6647, 0.0564], ["Ga", 0.3337, 0.0007, 0.0562], ["Ga", 0.1691, 0.1687, 0.0559], ["Ga", 0.331, 0.4987, 0.0556], ["Ga", 0.4978, 0.8333, 0.0567], ["Ga", 0.5008, 0.3317, 0.0549], ["Ga", 0.6664, 0.6652, 0.0575], ["Ga", 0.8338, 0.0017, 0.0578], ["Ga", 0.6669, 0.1675, 0.0551], ["Ga", 0.8337, 0.4987, 0.0554], ["Ga", 0.9991, 0.832, 0.0577], ["Ga", 0.0005, 0.3342, 0.0548], ["N", 0.0, 0.5, 0.0704], ["N", 0.1667, 0.8333, 0.0704], ["N", 0.0, 0.0, 0.0704], ["N", 0.1667, 0.3333, 0.0704], ["N", 0.3333, 0.6667, 0.0704], ["N", 0.3333, 0.1667, 0.0704], ["N", 0.5, 0.5, 0.0704], ["N", 0.6667, 0.8333, 0.0704], ["N", 0.5, 0.0, 0.0704], ["N", 0.6667, 0.3333, 0.0704], ["N", 0.8333, 0.6667, 0.0704], ["N", 0.8333, 0.1667, 0.0704], ["Ga", 0.0, 0.5, 0.1129], ["Ga", 0.1667, 0.8333, 0.1129], ["Ga", 0.0, 0.0, 0.1129], ["Ga", 0.1667, 0.3333, 0.1129], ["Ga", 0.3333, 0.6667, 0.1129], ["Ga", 0.3333, 0.1667, 0.1129], ["Ga", 0.5, 0.5, 0.1129], ["Ga", 0.6667, 0.8333, 0.1129], ["Ga", 0.5, 0.0, 0.1129], ["Ga", 0.6667, 0.3333, 0.1129], ["Ga", 0.8333, 0.6667, 0.1129], ["Ga", 0.8333, 0.1667, 0.1129], ["N", 0.1667, 0.6667, 0.1268], ["N", 0.3333, 1.0, 0.1268], ["N", 0.1667, 0.1667, 0.1268], ["N", 0.3333, 0.5, 0.1268], ["N", 0.5, 0.8333, 0.1268], ["N", 0.5, 0.3333, 0.1268], ["N", 0.6667, 0.6667, 0.1268], ["N", 0.8333, 1.0, 0.1268], ["N", 0.6667, 0.1667, 0.1268], ["N", 0.8333, 0.5, 0.1268], ["N", 0.0, 0.8333, 0.1268], ["N", 1.0, 0.3333, 0.1268], ["Ga", 0.1667, 0.6667, 0.1693], ["Ga", 0.3333, 1.0, 0.1693], ["Ga", 0.1667, 0.1667, 0.1693], ["Ga", 0.3333, 0.5, 0.1693], ["Ga", 0.5, 0.8333, 0.1693], ["Ga", 0.5, 0.3333, 0.1693], ["Ga", 0.6667, 0.6667, 0.1693], ["Ga", 0.8333, 1.0, 0.1693], ["Ga", 0.6667, 0.1667, 0.1693], ["Ga", 0.8333, 0.5, 0.1693], ["Ga", 0.0, 0.8333, 0.1693], ["Ga", 1.0, 0.3333, 0.1693], ["N", 0.0, 0.5, 0.1833], ["N", 0.1667, 0.8333, 0.1833], ["N", 0.0, 0.0, 0.1833], ["N", 0.1667, 0.3333, 0.1833], ["N", 0.3333, 0.6667, 0.1833], ["N", 0.3333, 0.1667, 0.1833], ["N", 0.5, 0.5, 0.1833], ["N", 0.6667, 0.8333, 0.1833], ["N", 0.5, 0.0, 0.1833], ["N", 0.6667, 0.3333, 0.1833], ["N", 0.8333, 0.6667, 0.1833], ["N", 0.8333, 0.1667, 0.1833], ["Ga", 0.0, 0.5, 0.2258], ["Ga", 0.1667, 0.8333, 0.2258], ["Ga", 0.0, 0.0, 0.2258], ["Ga", 0.1667, 0.3333, 0.2258], ["Ga", 0.3333, 0.6667, 0.2258], ["Ga", 0.3333, 0.1667, 0.2258], ["Ga", 0.5, 0.5, 0.2258], ["Ga", 0.6667, 0.8333, 0.2258], ["Ga", 0.5, 0.0, 0.2258], ["Ga", 0.6667, 0.3333, 0.2258], ["Ga", 0.8333, 0.6667, 0.2258], ["Ga", 0.8333, 0.1667, 0.2258], ["N", 0.1667, 0.6667, 0.2397], ["N", 0.3333, 1.0, 0.2397], ["N", 0.1667, 0.1667, 0.2397], ["N", 0.3333, 0.5, 0.2397], ["N", 0.5, 0.8333, 0.2397], ["N", 0.5, 0.3333, 0.2397], ["N", 0.6667, 0.6667, 0.2397], ["N", 0.8333, 1.0, 0.2397], ["N", 0.6667, 0.1667, 0.2397], ["N", 0.8333, 0.5, 0.2397], ["N", 0.0, 0.8333, 0.2397], ["N", 1.0, 0.3333, 0.2397], ["H", 0.3333, 1.0, 0.2619], ["H", 0.1667, 0.1667, 0.2619], ["H", 0.3333, 0.5, 0.2619], ["H", 0.5, 0.8333, 0.2619], ["H", 0.6667, 0.6667, 0.2619], ["H", 0.6667, 0.1667, 0.2619], ["H", 0.8333, 0.5, 0.2619], ["H", 0.0, 0.8333, 0.2619], ["H", 1.0, 0.3333, 0.2619], ["Ti", 0.3088, 0.7833, 0.8795], ["Zr", 0.9047, 0.2338, 0.8606], ["N", 0.6489, 0.1124, 0.746], ["N", 0.8252, 0.6852, 0.6508], ["Ti", 0.9808, 0.8155, 0.9441], ["Zr", 0.0095, 0.2122, 0.6752], ["O", 0.1393, 0.2868, 0.9568], ["N", 0.7142, 0.5925, 0.8496], ["O", 0.0092, 0.5254, 0.9553], ["Zr", 0.4965, 0.3372, 0.6726], ["N", 0.2516, 0.8732, 0.913], ["Zr", 0.9858, 0.1198, 0.9384], ["O", 0.3391, 0.0408, 0.7376], ["N", 0.1914, 0.3322, 0.8052], ["N", 0.3447, 0.152, 0.6528], ["O", 0.5025, 0.5075, 0.6495], ["O", 0.3888, 0.8789, 0.6974], ["O", 0.3001, 0.6916, 0.9614], ["Zr", 0.6845, 0.9391, 0.8979], ["O", 0.8805, 0.1155, 0.9009], ["Ti", 0.5543, 0.4084, 0.7753], ["O", 0.5853, 0.3056, 0.8564], ["O", 0.4829, 0.8711, 0.8954], ["O", 0.682, 0.4941, 0.9073], ["O", 0.6693, 0.9847, 0.6963], ["N", 0.1688, 0.6613, 0.7356], ["O", 0.9958, 0.6687, 0.8167], ["O", 0.3566, 0.6801, 0.6512], ["O", 0.4905, 0.7993, 0.7544], ["Ti", 0.3944, 0.0386, 0.9348], ["O", 0.1004, 0.9227, 0.705], ["O", 0.7002, 0.8228, 0.9294], ["O", 0.9216, 0.5507, 0.7014], ["N", 0.9617, 0.427, 0.7607], ["Ti", 0.0294, 0.4858, 0.722], ["O", 0.0482, 0.0113, 0.7654], ["N", 0.2761, 0.8558, 0.7884], ["O", 0.7136, 0.8423, 0.8661], ["O", 0.1242, 0.8138, 0.964], ["Zr", 0.3222, 0.5005, 0.6794], ["O", 0.69, 0.1071, 0.8677], ["O", 0.4992, 0.6803, 0.6955], ["Ti", 0.778, 0.0713, 0.7291], ["O", 0.9842, 0.8615, 0.8519], ["O", 0.7182, 0.3553, 0.9564], ["Zr", 0.2897, 0.488, 0.8852], ["O", 0.1121, 0.3076, 0.8744], ["O", 0.7857, 0.844, 0.8034], ["O", 0.9713, 0.0877, 0.7127], ["O", 0.8566, 0.2393, 0.7029], ["Zr", 0.1864, 0.2118, 0.8398], ["Ti", 0.4606, 0.9096, 0.8097], ["Ti", 0.5321, 0.1213, 0.8662], ["O", 0.6501, 0.5147, 0.6952], ["O", 0.4977, 0.5289, 0.9625], ["Ti", 0.5068, 0.8277, 0.6754], ["O", 0.2146, 0.6117, 0.9056], ["O", 0.1322, 0.4208, 0.6998], ["O", 0.7147, 0.4249, 0.8029], ["O", 0.6669, 0.3199, 0.6496], ["Zr", 0.6148, 0.7426, 0.7743], ["N", 0.4993, 0.2017, 0.7814], ["O", 0.8399, 0.1262, 0.9604], ["Ti", 0.9231, 0.0374, 0.7924], ["O", 0.785, 0.9159, 0.7486], ["N", 0.3898, 0.9417, 0.8452], ["Zr", 0.1796, 0.8841, 0.8266], ["O", 0.8739, 0.4066, 0.8812], ["O", 0.0042, 0.0638, 0.6507], ["O", 0.6247, 0.0693, 0.8064], ["O", 0.5405, 0.0012, 0.6494], ["O", 0.1406, 0.7663, 0.8644], ["N", 0.6729, 0.3805, 0.7457], ["Zr", 0.3448, 0.5352, 0.8173], ["Ti", 0.7673, 0.5652, 0.7308], ["O", 0.0213, 0.9499, 0.9145], ["Zr", 0.8371, 0.4651, 0.9227], ["Ti", 0.8041, 0.7883, 0.8421], ["Zr", 0.6274, 0.6174, 0.932], ["O", 0.3149, 0.6287, 0.8557], ["O", 0.3525, 0.3549, 0.6953], ["Ti", 0.5402, 0.1871, 0.7377], ["O", 0.8544, 0.2044, 0.6477], ["N", 0.8957, 0.3427, 0.8222], ["Ti", 0.9638, 0.9375, 0.73], ["O", 0.9731, 0.683, 0.9169], ["O", 0.8297, 0.7684, 0.7047], ["Zr", 0.6875, 0.1707, 0.6738], ["O", 0.8115, 0.6727, 0.9606], ["O", 0.6429, 0.5982, 0.7516], ["N", 0.374, 0.4095, 0.8518], ["O", 0.9248, 0.6823, 0.7527], ["Zr", 0.2903, 0.9931, 0.6816], ["O", 0.4922, 0.76, 0.8097], ["O", 0.8925, 0.17, 0.7743], ["Zr", 0.3469, 0.8432, 0.7427], ["Ti", 0.1177, 0.9019, 0.8874], ["Zr", 0.8406, 0.4943, 0.8382], ["Ti", 0.6886, 0.6806, 0.6745], ["Zr", 0.9837, 0.7368, 0.6807], ["O", 0.4825, 0.5426, 0.8996], ["Ti", 0.0405, 0.3592, 0.7947], ["O", 0.6506, 0.8111, 0.6509], ["O", 0.4928, 0.9959, 0.9591], ["O", 0.5276, 0.1871, 0.6961], ["Zr", 0.0612, 0.6381, 0.7761], ["O", 0.3317, 0.1294, 0.9577], ["O", 0.174, 0.3607, 0.6486], ["Ti", 0.3127, 0.1298, 0.7731], ["O", 0.2213, 0.0798, 0.8111], ["O", 0.5083, 0.5429, 0.7951], ["N", 0.16, 0.8303, 0.6548], ["O", 0.174, 0.5523, 0.7989], ["Ti", 0.1724, 0.6878, 0.9379], ["O", 0.5009, 0.1412, 0.9035], ["O", 0.2248, 0.0584, 0.8679], ["N", 0.9612, 0.1141, 0.8295], ["Ti", 0.5615, 0.457, 0.8692], ["O", 0.9762, 0.9659, 0.9655], ["O", 0.3664, 0.3058, 0.7617], ["Zr", 0.7344, 0.2586, 0.7848]]}, "definitions": "The barrier for holes is the channel's valence edge less the insulator's, and that for electrons is the insulator's conduction edge less the channel's. By our own rule, the glass's valence edge passes over one filled level for every 20 anions, which in oxides usually puts it 0.2 to 0.7 eV under the highest, and with nitrogen can put it further. Its conduction edge passes over up to as many empty levels that are spread over fewer than ten atoms.", "run_times": ["r²SCAN and HSE06 on the channel's crystal (4 atoms): 11 s on 16 vCPUs (Intel Xeon).", "melt, quench and vibrations of the glass with PET-MAD, 6 runs (107 atoms): 2,692 to 2,924 s each on 4 vCPUs (AMD EPYC).", "r²SCAN relaxation of the glass in the DFT code, 6 runs (107 atoms): 212 to 533 s each on 16 vCPUs (AMD EPYC, Intel Xeon).", "levels of the glass in the DFT code, once with HSE06 and twice with dielectric-dependent PBE0, 6 runs (107 atoms): 325 to 610 s each on 16 vCPUs (AMD EPYC, Intel Xeon).", "melt and quench of the insulator on the channel with PET-MAD, 10 runs (289 atoms): 1,182 to 1,718 s each on 16 vCPUs (AMD EPYC).", "r²SCAN relaxation of the stack in the DFT code, 10 runs (379 atoms): 376 to 1,100 s each on 16 vCPUs (AMD EPYC, Intel Xeon)."]}